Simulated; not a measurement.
{"material": "amorphous SiO₂/largely crystalline HfO₂ with an oxide layer of 50% Be and 50% C, at 3.6×10¹⁴ cations/cm²", "family": "thinner and thicker dipole layers between amorphous silica and largely crystalline hafnia", "design": {"dopant": "Be", "codopant": "C", "share": 50, "cations": 4}, "added_cations_1e14_per_cm2": {"Be": 1.81, "C": 1.81}, "method": "Learned potentials made this structure. NEP89 quenched the two films, and PET-MAD relaxed them, and then, with every mass set to 25 u, melted the middle of the stack at 5000 K, held it at 3200 K for 4.5 ps, cooled it to 1400 K in 9 ps and then to 100 K, and relaxed it. r²SCAN at 500 eV (PAW, Γ point, dipole correction) then relaxed it for up to 12 steps, towards 0.12 eV/Å. Atoms tagged 0 stayed where the potentials put them, and those tagged 2 moved as one body. The undoped stacks' and crystalline oxides' values were calculated beforehand in the DFT code, with the same PAW files. A threshold shift is the vacuum step of a blank, which is the same stack with a layer of HfO₂, less this stack's. In trials with C alone, at eight cations a cell, no chain of bonds joined the silica to the hafnia in 12 of 16 cells. The shift of such a cell is that of two separate faces with the oxide between them, and not of a bonded gate stack. About half of the carbon was free CO₂. The blank's layer has as many cations as this one. What HSE06 adds to the blank is taken from a blank with eight. No cell was tested for whether bonds still join the silica to the hafnia.", "check_against_measurements": "At this dose the method failed its check. With La, Al and Y, mean shifts from the blank were 0.165 V off, where predicting no shift gives 0.166, though the three came out in the measured order. From the stack with no layer, which wasn't the check's zero, they were 0.05 V off. The measured values were interpolated or scaled from other doses, and the other elements and quantities are unchecked at this one. No measured shift was compared for Be. No measured shift was compared for C.", "limits": "There is no silicon channel, gate metal or fixed charge, and the layer was put at the interface by hand. The potentials have no explicit long-range electrostatics. PET-MAD's energies favour large dipoles more than r²SCAN's do, so it probably exaggerates differences between layers. The slab's free faces can set its gap. The melt's height is fixed by an assumed volume for each oxide, which the added thickness mostly repeats.", "note": "This is one small glass. Its step scatters from glass to glass by 0.6 to 1.2 V, depending on the layer, so only the mean of many is a prediction. A state's shares are as the DFT code divides it among the atoms, and another division would give other shares.", "zero_of_the_shifts": "The blank only adds HfO₂ to HfO₂, which should shift nothing, yet its vacuum step lies 0.21 ± 0.05 V from that of the stack with no layer, for an unknown cause. So the zero of these shifts is unsure by about that much, and those from the blank were mostly more negative than the measured ones. This layer's mean shift is negative from the blank and positive from the stack with no layer, so the calculation doesn't show which way it moves a threshold.", "threshold_shift_of_all_cells_V": {"mean": -0.078, "standard_error": 0.097, "cells": 120, "mean_from_the_stack_with_no_layer": 0.145}, "r2SCAN": {"vacuum_step_hafnia_less_silica_eV": -0.614, "slab_gap_eV": 4.17, "highest_filled_state_shares": {"O": 0.95, "Si": 0.0, "Hf": 0.05, "C": 0.0, "Be": 0.0}, "lowest_empty_state_shares": {"O": 0.39, "Si": 0.0, "Hf": 0.61, "C": 0.0, "Be": 0.0}, "threshold_shift_V": -0.385, "largest_force_left_eV_per_angstrom": 0.332, "dopants": {"Be": {"effective_coordination_number": 3.47, "oxygen_bond_angstrom": 1.591, "share_of_its_oxygens_on_Si": 0.43, "share_of_its_oxygens_on_Hf": 0.86}, "C": {"effective_coordination_number": 2.44, "oxygen_bond_angstrom": 1.22, "share_of_its_oxygens_on_Si": 0.2, "share_of_its_oxygens_on_Hf": 0.2}}, "Si_O_Si_bridges": 45, "oxygens_on_one_Si": 6, "O_O_bonds": 0}, "structure_from_the_learned_potentials": {"cell_angstrom": [10.5, 10.5, 28.0], "elements": "O O Si O O O O Si Si O O Si O O O Si O O Si Si Si O O Si O O O Si O O Si Si O O O O O Si Si O O O Si Si O O Si O O Si O O O O O O O O O Si O Si Si O O O O Si Si O O Si O Hf O Hf O Hf Hf O O Hf Hf O O O O Hf O O O O O O O Hf O Hf O Hf O Hf O O Hf O O Hf O O O Hf O Hf O O O O O Hf O O O Hf O O O O Hf Hf O Hf Hf Hf O O O Hf O O O O O Hf C O Be O O O C O O Be", "tags": "0111010001010011100100100000110011000100101011101110101000011010111101111122111211212222112221121111121221112222222211111211121212211212222112221111111111", "positions_angstrom": [[2.293, 9.936, 7.404], [7.755, 0.602, 10.352], [5.015, 7.411, 12.078], [2.536, 6.271, 10.394], [10.026, 10.475, 7.609], [8.87, 6.534, 12.887], [7.614, 9.796, 6.3], [3.198, 8.731, 6.809], [0.568, 2.601, 8.877], [4.44, 0.686, 13.159], [9.346, 1.275, 5.512], [4.014, 10.344, 11.834], [1.461, 1.271, 8.884], [9.196, 4.045, 5.643], [5.89, 2.679, 12.258], [6.607, 6.145, 10.013], [6.466, 7.685, 12.72], [6.15, 9.936, 8.456], [1.002, 10.329, 8.303], [7.19, 3.686, 12.114], [3.392, 6.002, 7.685], [3.493, 7.612, 7.962], [7.279, 4.38, 13.588], [0.441, 7.893, 6.009], [5.853, 1.203, 6.494], [0.282, 7.858, 7.65], [1.754, 5.787, 7.752], [6.083, 5.442, 6.951], [7.783, 7.207, 10.513], [5.053, 0.256, 10.665], [0.398, 6.431, 8.461], [9.341, 2.633, 6.432], [6.939, 4.728, 10.832], [3.281, 4.181, 11.492], [2.081, 8.043, 5.737], [0.166, 2.857, 7.335], [4.703, 9.292, 6.327], [2.814, 4.666, 9.975], [6.062, 10.117, 6.839], [10.09, 9.16, 5.428], [4.784, 2.852, 14.733], [6.029, 2.026, 8.955], [3.053, 5.198, 12.76], [9.2, 10.286, 6.204], [0.943, 9.406, 9.618], [1.508, 3.78, 9.566], [1.017, 9.907, 11.147], [9.614, 5.577, 7.865], [10.281, 0.464, 11.398], [5.426, 1.886, 13.593], [9.73, 2.38, 9.735], [6.267, 6.156, 8.394], [4.215, 6.289, 12.92], [4.55, 5.86, 6.484], [2.434, 0.116, 11.535], [10.116, 6.56, 5.497], [7.469, 5.895, 6.178], [5.995, 3.833, 6.955], [8.076, 2.392, 7.412], [6.273, 0.565, 9.648], [4.134, 8.753, 12.083], [9.087, 5.544, 6.288], [9.042, 1.477, 10.894], [3.85, 4.76, 8.655], [1.049, 8.381, 11.835], [1.516, 5.943, 12.637], [5.232, 6.783, 10.605], [1.254, 6.882, 11.241], [6.465, 2.39, 7.437], [8.452, 2.649, 11.883], [0.155, 6.567, 10.066], [7.977, 7.59, 12.101], [8.476, 7.479, 17.868], [7.821, 0.343, 18.383], [4.577, 0.394, 20.563], [8.069, 1.656, 22.142], [6.668, 1.822, 17.676], [1.312, 5.721, 18.466], [1.096, 5.812, 14.982], [6.315, 2.807, 22.571], [2.889, 4.616, 14.278], [6.466, 8.3, 16.99], [9.815, 4.242, 21.039], [7.914, 4.585, 16.644], [4.576, 5.644, 20.557], [9.822, 0.366, 22.516], [1.065, 0.4, 20.558], [4.571, 6.904, 22.139], [2.154, 7.338, 15.508], [6.031, 6.72, 18.149], [9.824, 8.057, 22.569], [8.072, 8.372, 20.756], [4.574, 8.371, 20.75], [6.51, 9.53, 18.834], [4.863, 4.403, 16.542], [4.57, 1.656, 22.142], [6.351, 4.359, 18.959], [4.585, 5.268, 18.387], [9.934, 6.792, 15.606], [8.327, 5.794, 14.676], [1.938, 1.839, 14.964], [1.066, 1.657, 22.14], [7.118, 7.13, 15.484], [1.066, 3.124, 20.749], [1.068, 6.907, 22.136], [9.761, 9.937, 18.801], [9.988, 4.426, 14.829], [9.881, 3.593, 16.713], [6.325, 0.366, 22.513], [4.569, 3.118, 20.747], [2.818, 5.614, 22.501], [9.822, 9.494, 21.042], [8.065, 5.65, 20.558], [2.817, 4.237, 21.036], [8.066, 3.123, 20.751], [1.06, 5.647, 20.556], [0.705, 7.498, 17.898], [2.829, 4.354, 18.957], [1.016, 9.768, 16.701], [9.826, 8.502, 16.703], [8.603, 9.1, 12.405], [2.819, 8.054, 22.567], [2.597, 9.658, 18.842], [6.574, 2.976, 16.161], [9.797, 4.721, 18.619], [6.32, 5.614, 22.515], [4.599, 8.795, 16.592], [6.319, 8.056, 22.572], [2.727, 8.427, 17.144], [6.324, 9.49, 21.044], [8.077, 0.399, 20.56], [0.998, 0.369, 18.408], [7.865, 5.71, 18.453], [6.318, 4.241, 21.041], [3.154, 6.722, 18.139], [9.816, 2.808, 22.569], [2.819, 0.365, 22.509], [8.07, 6.904, 22.143], [2.818, 2.806, 22.567], [1.215, 4.721, 16.69], [0.182, 2.049, 17.692], [1.071, 8.374, 20.745], [9.815, 5.616, 22.511], [2.822, 9.49, 21.042], [2.424, 1.64, 15.988], [9.53, 8.945, 14.46], [8.191, 1.265, 14.735], [6.654, 1.448, 14.583], [8.817, 0.386, 13.656], [8.58, 2.264, 15.815], [8.998, 9.631, 13.581], [8.059, 9.771, 16.683], [2.912, 1.453, 17.035], [4.081, 4.117, 15.228]]}, "structure_after_r2SCAN": {"cell_angstrom": [10.5, 10.5, 28.0], "elements": "O O Si O O O O Si Si O O Si O O O Si O O Si Si Si O O Si O O O Si O O Si Si O O O O O Si Si O O O Si Si O O Si O O Si O O O O O O O O O Si O Si Si O O O O Si Si O O Si O Hf O Hf O Hf Hf O O Hf Hf O O O O Hf O O O O O O O Hf O Hf O Hf O Hf O O Hf O O Hf O O O Hf O Hf O O O O O Hf O O O Hf O O O O Hf Hf O Hf Hf Hf O O O Hf O O O O O Hf C O Be O O O C O O Be", "tags": "0111010001010011100100100000110011000100101011101110101000011010111101111122111211212222112221121111121221112222222211111211121212211212222112221111111111", "positions_angstrom": [[2.293, 9.936, 7.404], [7.732, 0.554, 10.32], [4.9, 7.226, 12.035], [2.488, 6.27, 10.35], [10.026, 10.475, 7.609], [8.751, 6.359, 12.83], [7.614, 9.796, 6.3], [3.198, 8.731, 6.809], [0.568, 2.601, 8.877], [4.435, 0.369, 13.103], [9.346, 1.275, 5.512], [3.962, 10.173, 11.722], [1.461, 1.271, 8.884], [9.196, 4.045, 5.643], [5.878, 2.314, 12.089], [6.552, 5.952, 9.99], [6.35, 7.557, 12.651], [6.15, 9.936, 8.456], [1.002, 10.329, 8.303], [7.054, 3.463, 11.935], [3.392, 6.002, 7.685], [3.493, 7.612, 7.962], [6.901, 4.289, 13.302], [0.441, 7.893, 6.009], [5.853, 1.203, 6.494], [0.282, 7.858, 7.65], [1.754, 5.787, 7.752], [6.083, 5.442, 6.951], [7.691, 7.029, 10.481], [4.98, 0.179, 10.578], [0.398, 6.431, 8.461], [9.341, 2.633, 6.432], [6.886, 4.457, 10.608], [3.245, 4.139, 11.434], [2.081, 8.043, 5.737], [0.166, 2.857, 7.335], [4.703, 9.292, 6.327], [2.792, 4.666, 9.946], [6.062, 10.117, 6.839], [10.09, 9.16, 5.428], [4.535, 2.689, 14.409], [6.029, 2.026, 8.955], [2.895, 5.102, 12.71], [9.2, 10.286, 6.204], [0.895, 9.398, 9.605], [1.474, 3.801, 9.534], [0.959, 9.855, 11.149], [9.614, 5.577, 7.865], [10.214, 0.386, 11.445], [5.34, 1.652, 13.476], [9.743, 2.312, 9.736], [6.267, 6.156, 8.394], [4.015, 6.224, 12.957], [4.55, 5.86, 6.484], [2.393, 0.037, 11.492], [10.116, 6.56, 5.497], [7.469, 5.895, 6.178], [5.995, 3.833, 6.955], [8.076, 2.392, 7.412], [6.243, 0.555, 9.644], [4.04, 8.567, 11.832], [9.087, 5.544, 6.288], [9.022, 1.409, 10.877], [3.85, 4.76, 8.655], [0.993, 8.329, 11.818], [1.347, 5.805, 12.494], [5.154, 6.446, 10.647], [1.194, 6.85, 11.195], [6.465, 2.39, 7.437], [8.426, 2.568, 11.853], [0.09, 6.56, 10.041], [7.871, 7.43, 12.051], [8.062, 7.349, 17.583], [7.411, 0.245, 18.01], [4.191, 0.156, 20.158], [7.683, 1.418, 21.736], [5.914, 1.514, 17.596], [0.953, 5.521, 18.088], [0.634, 5.56, 14.674], [5.929, 2.569, 22.165], [2.574, 4.403, 14.126], [6.048, 8.134, 16.66], [9.429, 4.004, 20.634], [7.521, 4.312, 16.329], [4.19, 5.406, 20.152], [9.436, 0.127, 22.111], [0.679, 0.161, 20.153], [4.185, 6.665, 21.734], [1.662, 7.113, 15.154], [5.649, 6.534, 17.821], [9.438, 7.819, 22.163], [7.686, 8.134, 20.35], [4.188, 8.133, 20.345], [6.168, 9.32, 18.428], [4.443, 4.125, 16.304], [4.184, 1.418, 21.736], [5.987, 4.131, 18.53], [4.187, 5.113, 18.059], [9.514, 6.45, 15.484], [7.921, 5.519, 14.519], [1.45, 1.347, 14.19], [0.68, 1.418, 21.735], [6.746, 6.897, 15.252], [0.68, 2.885, 20.344], [0.682, 6.669, 21.73], [9.373, 9.797, 18.338], [9.572, 4.053, 14.609], [9.575, 3.276, 16.48], [5.939, 0.128, 22.108], [4.182, 2.88, 20.342], [2.432, 5.376, 22.096], [9.436, 9.256, 20.637], [7.678, 5.411, 20.153], [2.431, 3.999, 20.631], [7.68, 2.884, 20.346], [0.674, 5.409, 20.15], [0.346, 7.335, 17.622], [2.448, 4.162, 18.581], [0.662, 9.551, 16.323], [9.481, 8.266, 16.45], [8.486, 8.952, 12.29], [2.433, 7.816, 22.162], [2.266, 9.45, 18.432], [6.089, 2.755, 16.181], [9.416, 4.451, 18.268], [5.933, 5.376, 22.11], [4.206, 8.553, 16.155], [5.933, 7.818, 22.167], [2.343, 8.228, 16.729], [5.938, 9.251, 20.639], [7.691, 0.16, 20.155], [0.681, 0.149, 18.009], [7.479, 5.532, 18.069], [5.931, 4.003, 20.636], [2.767, 6.527, 17.727], [9.43, 2.57, 22.163], [2.433, 0.127, 22.104], [7.684, 6.666, 21.738], [2.432, 2.568, 22.162], [0.865, 4.509, 16.364], [0.277, 1.914, 17.253], [0.685, 8.136, 20.34], [9.429, 5.377, 22.106], [2.436, 9.252, 20.637], [2.098, 1.132, 15.124], [9.435, 8.696, 14.298], [7.751, 0.54, 15.191], [6.428, 1.304, 14.648], [8.407, 0.106, 13.761], [8.179, 1.707, 16.324], [8.791, 9.428, 13.518], [7.592, 9.684, 16.195], [2.76, 0.944, 16.064], [3.723, 3.82, 14.994]]}, "run_times": ["melt and quench of 2 cells with the learned potential PET-MAD, 64 runs (154 atoms): 2,190 to 4,213 s each on 4 vCPUs (AMD EPYC, Intel Xeon).", "r²SCAN relaxation, 121 runs (154 atoms): 111 to 4,008 s each on 16 vCPUs (AMD EPYC, Intel Xeon).", "HSE06 single point, 4 runs (154 atoms): 328 to 388 s each on 16 vCPUs (AMD EPYC)."]}